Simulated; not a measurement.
{"formula": "Sc3Ni8Sn", "space_group": "P3m1", "property": "plasma frequency and Fermi velocity", "method": {"name": "r²SCAN", "program": "The DFT code and BoltzTraP2 26.3.1", "known_error": "In our tests on 28 metals, its plasma frequencies missed the measured ones by 13% in the median and were mostly too high, most of all in the magnets Fe and FeSn, at 1.7 and 2.6 times the measured."}, "notes": ["BoltzTraP2 interpolated the bands from 220 irreducible k-points. The sums over the Fermi surface are at 300 K, without spin–orbit coupling. The plasma frequency is Drude's, unscreened. All electrons are taken to have one mean free path λ, which isn't calculated. Correlations that make electrons heavier are left out.", "These are the figures of the magnetic order that is given, and can change much with that order."], "caution": "The crystal's structure or ground state is in some doubt; see the notes after the results.", "structure": {"cell": {"a": 4.854, "c": 7.894}, "sites": [["Sc", "1a", 0, 0, 0], ["Sc", "1a", 0, 0, 0.3782], ["Sc", "1b", "1/3", "2/3", 0.52], ["Ni", "1c", "2/3", "1/3", 0.4369], ["Ni", "1c", "2/3", "1/3", 0.9415], ["Ni", "3d", 0.499, 0.501, 0.1935], ["Ni", "3d", 0.8336, 0.1664, 0.6892], ["Sn", "1b", "1/3", "2/3", 0.8885]], "relaxed_in": "r²SCAN", "starting_structure": "a calculated one from the Alexandria database"}, "values": {"plasma_frequency_eV": 1.79, "rms_fermi_velocity_1e5_m_per_s": 1.63, "resistivity_times_mean_free_path_1e-16_ohm_m2": 27.8, "lowest_plasma_frequency_eV": 1.69, "highest_plasma_frequency_eV": 1.83, "resistivity_times_mean_free_path_along_best_axis_1e-16_ohm_m2": 26.1, "resistivity_times_mean_free_path_along_worst_axis_1e-16_ohm_m2": 31.8}, "ground_state": {"method": "r²SCAN", "program": "dft", "energy_above_hull_meV_per_atom": 23, "magnetic_order": "antiferromagnetic", "kind_of_order_is_decided_in_this_method": false}, "notes_on_the_results": {"notes": ["The plasma frequency is 1.83 eV in the ab plane and 1.69 along c, with a root mean square of 1.79. On their own k-mesh, these sums have 0.62 states per eV and atom at the Fermi level.", "The resistivity times λ is 26.1 × 10⁻¹⁶ Ω m² in the ab plane and 31.8 along c, with a harmonic mean of 27.8.", "The remaining notes are on the crystal's structure and ground state.", "Another structure of this formula, one from Alexandria in space group R3m, lies 12 meV per atom below the crystal.", "The magnetic order is undecided, since the lowest states are too close to rank with confidence. DFT often gives a metal weak moments that the real one lacks, so this one's may not be real."]}, "run_times": {"this_property": ["r²SCAN single point with band energies, 7 runs (24 atoms, 400 k-points, spin-polarised): from 75 s (bands at 36 k-points) to 3.8 min (bands at 220 k-points) on 16 vCPUs, summing to 17 min.", "BoltzTraP2, band interpolation and Boltzmann transport, 3 runs (24 atoms): from 6 s (32 bands, 36 irreducible k-points) to 9 s (34 bands, 220 irreducible k-points) on 4 vCPUs, summing to 24 s.", "Together these used 4.4 vCPU-hours."]}}